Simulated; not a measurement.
{"material": "Y₅Ge₃ on In₂AsP(110)", "family": "metallic compounds on III–V and II–VI semiconductors", "design": {"semiconductor": "In2AsP", "face": "(110)", "contact": "Y5Ge3"}, "name": "Y₅Ge₃ on In₂AsP(110)", "semiconductor": "In2AsP", "semiconductor_face": "(110)", "contact": "Y5Ge3", "contact_structure": "Mn₅Si₃ type", "contact_space_group": "P6_3/mcm", "spin": "none, so any magnetic order is left out", "terminating_element": null, "segregated_element": null, "method": "Periodic cells of alternating semiconductor and contact, each with two interfaces and its own orientation of the contact, which takes the strain. The learned potential PET-MAD chose each cell's endings and arrangement. Our DFT code then relaxed all but the semiconductor's middle in r²SCAN (with that build's own PAW datasets, at 480 eV). That build's own runs of the bulk crystals set its energies and levels against tables of the crystals' lattices, energies of formation and HSE06 band edges. Those tables and the comparison with measurements were made beforehand, with older builds of our DFT code. A barrier joins r²SCAN's Fermi level to the bulk's HSE06 band edges through the electrostatic potential in that middle, with spin–orbit coupling in the valence edge. It and the interface energy are means of the cell's two interfaces. The interface energy is against the bulk semiconductor and the strained contact, whose strain energy is the learned potential's, at the chemical potentials given, which are in the middle of any range that is left free, and against the pure element for any added atoms. That with no reservoir has each cell at the potentials that favour it least, of those that the two crystals allow with the difference between the two mixed elements held as given. A relaxation has settled once its forces are under 0.12 eV/Å and the next step promises under 0.03 eV, or once they are under 0.35 eV/Å and two steps have gained under 0.03 eV.", "check_against_measurements": {"summary": "This method failed its comparison with measurements on such contacts. Against 47 published barriers of cleanly laid contacts on III–V crystals, nearly all pure metals and two on an antimony-covered face, it was 0.30 eV off (root mean square), and 0.19 eV too low on average. The difference between two contacts on one crystal was 0.22 eV off, which is worse than the 0.17 eV of predicting none, though the difference between two semiconductors under one metal did beat that. These compounds, the ordered alloys and interface energies are unchecked. So these values are this method's, and aren't known to be a real contact's.", "properties": {}}, "notes": ["arsenic's chemical potential is against its layers as r²SCAN relaxed them, which lie much further apart than in grey arsenic", "every interface is clean and at 0 K; the search lets the outer 3 to 4 Å of each crystal mix, which for a reactive metal can take up most or all of the contact, as that may be only 11 Å thick", "the search is short and can miss the lowest arrangement, and the barriers have no image lowering or band bending", "the k-mesh is shifted to leave out the zone's centre, so states at a band's very edge aren't sampled; a negative barrier means that the Fermi level lies in the band, and its size is rough", "VASP supplied the band edges' small steps from the k-mesh to the true extrema, and the spin–orbit shift", "the two mixed elements' chemical potentials differ as the energies of formation of InAs and InP do, or as nearly as the contact allows", "In₂AsP is an ordered crystal, which stands for the alloy with equal parts"], "caution": "Some of these results are doubtful; see the notes after them.", "electron_barrier_eV": -0.04, "hole_barrier_eV": 0.79, "hse06_band_gap_eV": 0.75, "interface_energy_J_per_m2": -1.22, "interface_energy_with_no_reservoir_J_per_m2": -0.24, "values_are": "means over the cells", "cells_without_a_result": 0, "barrier_standard_error_eV": 0.14, "barrier_standard_error_is": "from the 0.14 eV by which such a contact's cells usually scatter", "chemical_potentials_against_the_elements_eV": {"In": -0.37, "As": -0.39, "P": -0.37, "Y": -0.76, "Ge": -1.27}, "cells": [{"contact_face": "(10-10)", "contact_strains_percent": [-0.0, -6.8], "area_angstrom2": 51.0, "formula": "As14Ge8In25P14Y20", "electron_barrier_eV": -0.04, "hole_barrier_eV": 0.79, "interface_energy_J_per_m2": -1.22, "rough_electron_barriers_at_the_semiconductors_upper_and_lower_faces_from_the_field_in_its_middle_eV": [0.09, -0.16], "k_mesh": [4, 4, 1], "largest_force_eV_per_angstrom": 0.084, "relaxation_settled": true, "thickest_mixed_layer_angstrom": 2.7, "contact_atoms": 28, "contact_atoms_over_3.6_angstrom_from_the_semiconductors": 13, "structure_from_the_learned_potential": {"lattice_angstrom": [[0.0, 6.001, 0.0], [-8.496, 0.0, 0.0], [-3.18, -2.69, 40.993]], "species": ["Y", "Y", "Ge", "Ge", "As", "Y", "Y", "Y", "P", "Y", "As", "P", "In", "In", "In", "In", "As", "In", "As", "P", "In", "P", "In", "As", "As", "In", "In", "In", "P", "In", "P", "As", "As", "In", "In", "In", "P", "In", "P", "As", "As", "In", "In", "In", "P", "In", "P", "In", "In", "As", "As", "In", "P", "In", "P", "In", "In", "As", "Y", "P", "Y", "As", "Y", "Y", "P", "Y", "Ge", "Y", "Ge", "Y", "Y", "Y", "Y", "Ge", "Ge", "Ge", "Ge", "Y", "Y", "Y", "Y"], "cartesian_positions_angstrom": [[-0.936, 2.082, -16.848], [-5.307, 4.864, -16.828], [-8.354, 4.959, -16.75], [-6.374, 1.981, -16.744], [-3.118, 0.464, -16.6], [-7.393, 0.467, -14.432], [-4.192, 1.9, -14.437], [-2.034, 5.057, -14.413], [-1.392, 2.248, -14.151], [-7.368, 3.414, -14.049], [-4.882, 4.738, -14.028], [-6.476, 1.59, -11.96], [-1.934, 1.358, -11.786], [-8.327, 5.472, -11.765], [-4.42, 0.02, -11.686], [-6.385, 2.867, -9.639], [-4.289, 4.479, -9.584], [-2.107, 2.974, -9.546], [-8.442, 4.46, -9.419], [-6.344, 1.5, -7.462], [-4.253, 0.029, -7.434], [-2.141, 1.503, -7.433], [0.013, 0.105, -7.379], [-4.248, 4.501, -5.309], [-8.496, 4.501, -5.309], [-6.372, 2.953, -5.309], [-2.124, 2.953, -5.309], [-4.248, 0.047, -3.186], [-6.372, 1.5, -3.186], [-8.496, 0.047, -3.186], [-2.124, 1.5, -3.186], [-4.248, 4.501, -1.062], [-8.496, 4.501, -1.062], [-6.372, 2.953, -1.062], [-2.124, 2.953, -1.062], [-4.248, 0.047, 1.062], [-6.372, 1.5, 1.062], [-8.496, 0.047, 1.062], [-2.124, 1.5, 1.062], [-4.248, 4.501, 3.186], [-8.496, 4.501, 3.186], [-6.372, 2.953, 3.186], [-2.124, 2.953, 3.186], [-4.248, 0.047, 5.309], [-6.372, 1.5, 5.309], [-8.496, 0.047, 5.309], [-2.124, 1.5, 5.309], [-6.412, 2.932, 7.412], [-2.113, 2.959, 7.431], [-0.008, 4.529, 7.443], [-4.261, 4.476, 7.466], [-4.149, 0.074, 9.539], [-6.395, 1.384, 9.49], [-0.144, 0.068, 9.613], [-2.171, 1.712, 9.664], [-6.291, 3.39, 11.058], [-0.617, 4.094, 11.588], [-3.184, 5.103, 12.102], [-2.975, 2.075, 12.425], [-5.521, 2.179, 13.397], [-5.648, 5.307, 13.43], [-8.319, 5.375, 13.965], [-8.126, 2.321, 14.212], [-2.422, 5.189, 14.891], [-2.143, 2.202, 15.202], [-4.65, 2.25, 16.111], [-4.909, 5.251, 16.423], [-7.766, 5.292, 16.663], [-7.28, 2.299, 16.947], [-3.17, 5.278, 18.632], [-1.16, 2.286, 18.217], [-6.29, 3.747, 19.254], [-6.29, 0.825, 19.243], [-0.434, 5.272, 19.422], [-3.686, 2.295, 19.472], [-7.971, 2.275, 21.246], [-4.651, 5.296, 21.281], [-2.032, 0.793, 21.565], [-2.036, 3.774, 21.686], [-7.388, 5.252, 22.286], [-5.208, 2.318, 22.282]]}, "structure_relaxed_in_r2scan": {"lattice_angstrom": [[0.0, 6.001, 0.0], [-8.496, 0.0, 0.0], [-3.16, -2.7, 40.924]], "species": ["Y", "Y", "Ge", "Ge", "As", "Y", "Y", "Y", "P", "Y", "As", "P", "In", "In", "In", "In", "As", "In", "As", "P", "In", "P", "In", "As", "As", "In", "In", "In", "P", "In", "P", "As", "As", "In", "In", "In", "P", "In", "P", "As", "As", "In", "In", "In", "P", "In", "P", "In", "In", "As", "As", "In", "P", "In", "P", "In", "In", "As", "Y", "P", "Y", "As", "Y", "Y", "P", "Y", "Ge", "Y", "Ge", "Y", "Y", "Y", "Y", "Ge", "Ge", "Ge", "Ge", "Y", "Y", "Y", "Y"], "cartesian_positions_angstrom": [[-0.97, 2.107, -16.796], [-5.292, 4.874, -16.781], [-8.319, 4.906, -16.729], [-6.416, 2.052, -16.727], [-3.118, 0.465, -16.579], [-7.408, 0.482, -14.493], [-4.199, 1.921, -14.468], [-2.03, 5.069, -14.443], [-1.38, 2.298, -14.128], [-7.372, 3.401, -13.972], [-4.908, 4.722, -14.005], [-6.459, 1.574, -11.971], [-1.93, 1.346, -11.811], [-8.319, 5.508, -11.778], [-4.394, 0.016, -11.704], [-6.371, 2.861, -9.637], [-4.279, 4.477, -9.592], [-2.101, 2.952, -9.574], [-8.44, 4.439, -9.435], [-6.343, 1.495, -7.446], [-4.25, 0.023, -7.445], [-2.142, 1.507, -7.433], [0.011, 0.095, -7.402], [-4.248, 4.501, -5.309], [-8.496, 4.501, -5.309], [-6.372, 2.953, -5.309], [-2.124, 2.953, -5.309], [-4.248, 0.047, -3.186], [-6.372, 1.5, -3.186], [-8.496, 0.047, -3.186], [-2.124, 1.5, -3.186], [-4.248, 4.501, -1.062], [-8.496, 4.501, -1.062], [-6.372, 2.953, -1.062], [-2.124, 2.953, -1.062], [-4.248, 0.047, 1.062], [-6.372, 1.5, 1.062], [-8.496, 0.047, 1.062], [-2.124, 1.5, 1.062], [-4.248, 4.501, 3.186], [-8.496, 4.501, 3.186], [-6.372, 2.953, 3.186], [-2.124, 2.953, 3.186], [-4.248, 0.047, 5.309], [-6.372, 1.5, 5.309], [-8.496, 0.047, 5.309], [-2.124, 1.5, 5.309], [-6.415, 2.94, 7.416], [-2.117, 2.974, 7.427], [-0.014, 4.546, 7.45], [-4.265, 4.489, 7.465], [-4.151, 0.107, 9.542], [-6.411, 1.387, 9.473], [-0.168, 0.069, 9.653], [-2.17, 1.731, 9.658], [-6.291, 3.374, 11.051], [-0.628, 4.105, 11.614], [-3.159, 5.125, 12.116], [-3.009, 2.123, 12.418], [-5.54, 2.149, 13.403], [-5.63, 5.29, 13.397], [-8.296, 5.36, 14.0], [-8.14, 2.304, 14.216], [-2.389, 5.224, 14.946], [-2.179, 2.218, 15.163], [-4.661, 2.259, 16.12], [-4.904, 5.252, 16.399], [-7.73, 5.258, 16.668], [-7.289, 2.28, 16.961], [-3.164, 5.274, 18.585], [-1.221, 2.286, 18.111], [-6.269, 3.742, 19.272], [-6.307, 0.813, 19.26], [-0.414, 5.255, 19.444], [-3.695, 2.28, 19.499], [-7.959, 2.294, 21.23], [-4.624, 5.291, 21.25], [-1.987, 0.79, 21.507], [-2.018, 3.782, 21.682], [-7.381, 5.264, 22.297], [-5.165, 2.292, 22.275]]}}], "notes_on_the_results": {"notes": ["in cell 1 the two interfaces together are rich in the semiconductor's anions, as the search could choose among a face's endings and add atoms; a real contact with fewer to draw on could have another barrier", "at electron barriers under 0.10 eV the Fermi level is inside r²SCAN's own conduction band, whose electrons may hold the barrier up", "in its cell the two crystals have mixed, so the interface isn't abrupt: the barrier there is that of the mixed layer found, and not of the contact's own crystal and face, and the interface energy includes the heat of that reaction, as far as this thin cell and short search let it go", "the search could add or remove atoms at the chemical potentials given, as if from a reservoir, and the interface energy includes what that gained; had the two crystals been their only source, with pure elements left over or the alloy's proportions shifted, the same cells would give −0.24 J/m², or less if those elements reacted in turn"]}, "run_times": ["structure search with the learned potential PET-MAD (81 atoms): 351 s on 16 vCPUs (Intel Xeon).", "r²SCAN relaxation of a contact's cell in our DFT code (81 atoms): 39 s on 16 vCPUs (AMD EPYC).", "r²SCAN single point of a contact's cell in our DFT code (81 atoms): 40 s on 16 vCPUs (AMD EPYC).", "r²SCAN single point of the bulk semiconductor in our DFT code (4 atoms): 8 s on 16 vCPUs (Intel Xeon).", "r²SCAN single points of the bulk references in our DFT code, 5 runs (1 to 16 atoms): 6 to 11 s each on 8 vCPUs (AMD EPYC, Intel Xeon).", "r²SCAN single points of the bulk references in our DFT code, 2 runs (2 atoms): 3 to 5 s each on 16 vCPUs (AMD EPYC)."]}